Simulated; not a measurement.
{"material": "amorphous SiO₂/largely crystalline HfO₂ with an oxide layer of 50% Sn and 50% Sr", "family": "dipole layers between amorphous silica and largely crystalline hafnia", "design": {"dopant": "Sr", "codopant": "Sn", "share": 50}, "added_cations_1e14_per_cm2": {"Sn": 3.63, "Sr": 3.63}, "method": "Learned potentials made this structure. NEP89 quenched the two films, and PET-MAD relaxed them, and then, with every mass set to 25 u, melted the middle of the stack at 5000 K, held it at 3200 K for 4.5 ps, cooled it to 1400 K in 9 ps and then to 100 K, and relaxed it. r²SCAN at 500 eV (PAW, Γ point, dipole correction) then relaxed it for up to 12 steps, towards 0.12 eV/Å. Atoms tagged 0 stayed where the potentials put them, and those tagged 2 moved as one body. The undoped stacks' and crystalline oxides' values were calculated beforehand in the DFT code, with the same PAW files. A threshold shift is the vacuum step of a blank, which is the same stack with a layer of HfO₂, less this stack's.", "check_against_measurements": "This method missed its check: for six elements, differences between mean shifts were 0.32 V off, where 0.25 was allowed and predicting no change gives 0.44. That supports a large change's direction, and not its size. The other quantities are unchecked. No measured shift was compared for Sn. Measured with Sr alone, in other stacks: the most negative of five caps of unknown dose (Kirsch et al., Applied Physics Letters, 2008), whose shifts were 0.25 to 0.6 V in size (Sivasubramani et al., VLSI Symposium 2007).", "limits": "There is no silicon channel, gate metal or fixed charge, and the layer was put at the interface by hand. The potentials have no explicit long-range electrostatics. PET-MAD's energies favour large dipoles more than r²SCAN's do, so it probably exaggerates differences between layers. The slab's free faces can set its gap. The melt's height is fixed by an assumed volume for each oxide, which the added thickness mostly repeats.", "note": "This is one small glass. Its step scatters from glass to glass by 0.6 to 1.2 V, depending on the layer, so only the mean of many is a prediction. A state's shares are as the DFT code divides it among the atoms, and another division would give other shares.", "zero_of_the_shifts": "The blank only adds HfO₂ to HfO₂, which should shift nothing, yet its vacuum step lies 0.26 ± 0.05 V from that of the stack with no layer, for an unknown cause. So the zero of these shifts is unsure by about that much, and those from the blank were mostly more negative than the measured ones.", "threshold_shift_of_all_cells_V": {"mean": -0.624, "standard_error": 0.077, "cells": 123, "mean_from_the_stack_with_no_layer": -0.378}, "r2SCAN": {"vacuum_step_hafnia_less_silica_eV": -1.986, "slab_gap_eV": 3.573, "highest_filled_state_shares": {"O": 0.95, "Si": 0.01, "Hf": 0.03, "Sr": 0.0, "Sn": 0.01}, "lowest_empty_state_shares": {"O": 0.56, "Si": 0.05, "Hf": 0.08, "Sr": 0.01, "Sn": 0.3}, "threshold_shift_V": 1.218, "largest_force_left_eV_per_angstrom": 0.11, "dopants": {"Sn": {"effective_coordination_number": 4.85, "oxygen_bond_angstrom": 2.018, "share_of_its_oxygens_on_Si": 0.68, "share_of_its_oxygens_on_Hf": 0.37}, "Sr": {"effective_coordination_number": 5.96, "oxygen_bond_angstrom": 2.579, "share_of_its_oxygens_on_Si": 0.28, "share_of_its_oxygens_on_Hf": 0.84}}, "Si_O_Si_bridges": 40, "oxygens_on_one_Si": 16, "O_O_bonds": 0}, "structure_from_the_learned_potentials": {"cell_angstrom": [10.5, 10.5, 29.0], "elements": "O Si Si O O Si Si O O Si O O O O O O Si Si O O O O O Si O O O O O Si O O Si Si Si O O O O O Si O Si O O Si O Si O O O O O O Si Si Si O Si O Si O O O O O Si Si Si O O O O O Hf O O O O O Hf O Hf O Hf O O O O Hf O O O O O Hf O Hf Hf O Hf O O Hf Hf O O O O Hf O O Hf O O Hf Hf O Hf Hf O Hf Hf O O O Hf O O O O Hf O Hf O O Hf Hf O O O O O O Sr O O O Sn Sr O Sr O Sr O O Sn O O O O O Sn Sn", "tags": "10001001011011011111001100001111101001110010110010011001110010110010011122221221212122121122222112222121121211221221121211111121211221122211111111111111111111111111", "positions_angstrom": [[1.338, 2.877, 10.726], [0.858, 0.258, 6.442], [0.683, 7.931, 6.094], [0.767, 7.976, 7.724], [6.689, 9.547, 13.127], [5.648, 7.048, 6.349], [1.409, 3.101, 6.507], [4.961, 4.314, 12.3], [6.904, 7.275, 5.297], [3.668, 0.956, 11.448], [0.016, 9.527, 11.841], [8.52, 2.298, 7.97], [8.459, 10.056, 15.042], [5.151, 0.258, 11.347], [2.857, 6.079, 7.814], [2.66, 10.266, 12.04], [9.622, 7.273, 15.04], [7.422, 0.242, 14.01], [8.504, 7.938, 11.014], [1.88, 8.886, 10.025], [10.346, 3.455, 6.249], [1.143, 9.414, 5.56], [3.614, 1.927, 12.743], [9.224, 9.36, 10.828], [4.306, 6.373, 5.693], [8.108, 4.556, 6.748], [7.948, 8.412, 7.381], [8.141, 2.042, 5.497], [8.0, 10.413, 10.955], [7.658, 2.604, 9.332], [9.492, 5.577, 11.517], [1.232, 5.578, 9.914], [6.404, 4.851, 12.702], [8.178, 8.204, 5.76], [6.475, 0.133, 10.401], [1.36, 10.481, 7.965], [1.685, 6.778, 5.566], [3.285, 1.507, 9.969], [6.258, 9.403, 9.363], [2.469, 5.224, 12.577], [8.206, 0.493, 6.05], [6.148, 6.028, 7.497], [8.662, 2.717, 12.347], [6.993, 0.261, 7.145], [9.174, 7.866, 16.574], [1.585, 9.116, 11.606], [1.627, 2.932, 8.094], [8.802, 3.104, 6.573], [9.901, 9.486, 9.371], [5.395, 8.51, 7.078], [6.852, 3.969, 8.999], [8.562, 2.684, 10.688], [3.578, 6.542, 10.443], [9.749, 0.4, 6.564], [2.838, 5.842, 6.22], [2.406, 2.832, 9.527], [8.339, 6.359, 10.773], [6.932, 6.086, 11.683], [6.639, 9.308, 7.814], [1.596, 1.596, 5.874], [3.235, 6.681, 12.03], [2.412, 4.269, 5.934], [6.27, 5.691, 14.108], [6.51, 1.516, 9.588], [9.667, 7.594, 5.571], [8.064, 9.692, 5.055], [2.76, 5.61, 9.373], [0.899, 9.18, 8.815], [7.376, 5.182, 8.065], [8.213, 6.059, 9.176], [10.13, 3.239, 12.74], [3.408, 4.111, 9.493], [4.616, 6.601, 22.133], [4.286, 8.351, 23.944], [3.137, 10.101, 23.518], [7.094, 4.851, 23.898], [1.449, 1.346, 18.054], [9.539, 8.354, 23.941], [7.137, 10.105, 21.938], [0.244, 8.38, 14.706], [0.473, 1.351, 22.412], [5.768, 4.804, 20.282], [5.73, 4.85, 22.42], [0.25, 9.459, 17.952], [3.14, 3.101, 23.516], [1.842, 4.857, 23.894], [10.286, 5.799, 15.258], [7.143, 6.595, 21.936], [3.27, 1.36, 19.867], [2.009, 6.214, 19.791], [4.613, 3.101, 22.125], [4.612, 10.104, 22.134], [9.864, 6.605, 22.128], [1.841, 1.351, 23.884], [9.538, 4.857, 23.945], [1.511, 10.246, 19.408], [3.14, 9.341, 18.983], [8.393, 6.602, 23.521], [5.728, 1.354, 22.423], [9.536, 1.347, 23.94], [8.392, 3.102, 23.526], [5.737, 8.616, 20.137], [1.888, 3.105, 21.932], [0.964, 3.012, 19.326], [8.985, 2.222, 17.105], [7.143, 3.102, 21.94], [4.909, 3.193, 17.991], [9.864, 3.105, 22.136], [0.393, 1.285, 20.349], [10.313, 9.912, 15.924], [9.858, 10.102, 22.123], [7.097, 8.351, 23.89], [5.064, 5.956, 15.845], [1.888, 10.098, 21.931], [1.892, 6.601, 21.932], [4.397, 3.083, 19.804], [5.76, 6.7, 19.462], [4.282, 1.356, 23.944], [4.734, 10.38, 19.481], [3.14, 6.6, 23.519], [2.694, 4.222, 19.524], [1.768, 1.872, 16.109], [9.949, 7.633, 18.466], [3.677, 1.569, 15.701], [0.394, 4.87, 20.304], [1.67, 10.461, 15.462], [0.479, 4.856, 22.417], [3.125, 6.135, 15.961], [1.845, 8.353, 23.888], [1.992, 3.633, 14.89], [0.676, 8.161, 20.145], [8.391, 10.101, 23.52], [7.094, 1.356, 23.899], [5.48, 2.125, 16.401], [8.359, 7.281, 14.074], [4.284, 4.847, 23.939], [0.477, 8.355, 22.413], [5.726, 8.353, 22.42], [7.337, 2.944, 16.476], [5.824, 1.484, 20.323], [3.815, 6.684, 19.365], [5.451, 0.351, 17.726], [8.22, 7.008, 19.171], [10.236, 1.54, 15.721], [3.865, 9.968, 14.421], [0.947, 6.356, 18.009], [2.002, 7.738, 12.327], [0.907, 3.621, 17.276], [3.598, 3.696, 13.641], [8.4, 4.776, 20.183], [6.176, 0.789, 14.91], [8.326, 0.878, 20.112], [4.496, 7.31, 12.818], [6.96, 9.13, 16.812], [4.835, 3.933, 15.249], [7.506, 3.734, 12.838], [6.475, 7.628, 13.48], [9.392, 2.972, 18.947], [8.219, 1.341, 13.108], [8.505, 0.471, 17.756], [5.486, 7.911, 15.254], [5.948, 6.439, 17.539], [0.627, 4.517, 11.526], [1.409, 5.219, 16.18]]}, "structure_after_r2SCAN": {"cell_angstrom": [10.5, 10.5, 29.0], "elements": "O Si Si O O Si Si O O Si O O O O O O Si Si O O O O O Si O O O O O Si O O Si Si Si O O O O O Si O Si O O Si O Si O O O O O O Si Si Si O Si O Si O O O O O Si Si Si O O O O O Hf O O O O O Hf O Hf O Hf O O O O Hf O O O O O Hf O Hf Hf O Hf O O Hf Hf O O O O Hf O O Hf O O Hf Hf O Hf Hf O Hf Hf O O O Hf O O O O Hf O Hf O O Hf Hf O O O O O O Sr O O O Sn Sr O Sr O Sr O O Sn O O O O O Sn Sn", "tags": "10001001011011011111001100001111101001110010110010011001110010110010011122221221212122121122222112222121121211221221121211111121211221122211111111111111111111111111", "positions_angstrom": [[1.401, 2.89, 10.721], [0.858, 0.258, 6.442], [0.683, 7.931, 6.094], [0.767, 7.976, 7.724], [6.808, 9.56, 13.012], [5.648, 7.048, 6.349], [1.409, 3.101, 6.507], [5.069, 4.324, 12.212], [6.904, 7.275, 5.297], [3.693, 0.964, 11.393], [0.05, 9.535, 11.821], [8.52, 2.298, 7.97], [8.595, 10.079, 14.908], [5.172, 0.254, 11.342], [2.857, 6.079, 7.814], [2.679, 10.293, 12.001], [9.738, 7.353, 14.913], [7.536, 0.249, 13.899], [8.543, 7.953, 10.988], [1.891, 8.872, 10.012], [10.346, 3.455, 6.249], [1.143, 9.414, 5.56], [3.652, 1.969, 12.656], [9.256, 9.378, 10.808], [4.306, 6.373, 5.693], [8.108, 4.556, 6.748], [7.948, 8.412, 7.381], [8.141, 2.042, 5.497], [8.043, 10.437, 10.912], [7.679, 2.618, 9.331], [9.561, 5.594, 11.471], [1.29, 5.597, 9.918], [6.497, 4.872, 12.639], [8.178, 8.204, 5.76], [6.502, 0.139, 10.399], [1.36, 10.481, 7.965], [1.685, 6.778, 5.566], [3.314, 1.494, 9.907], [6.271, 9.411, 9.365], [2.575, 5.267, 12.53], [8.206, 0.493, 6.05], [6.148, 6.028, 7.497], [8.747, 2.759, 12.299], [6.993, 0.261, 7.145], [9.35, 7.955, 16.458], [1.617, 9.127, 11.588], [1.627, 2.932, 8.094], [8.802, 3.104, 6.573], [9.908, 9.497, 9.35], [5.395, 8.51, 7.078], [6.852, 3.969, 8.999], [8.63, 2.733, 10.65], [3.649, 6.563, 10.391], [9.749, 0.4, 6.564], [2.838, 5.842, 6.22], [2.443, 2.83, 9.499], [8.408, 6.375, 10.725], [7.003, 6.104, 11.622], [6.639, 9.308, 7.814], [1.596, 1.596, 5.874], [3.316, 6.721, 11.973], [2.412, 4.269, 5.934], [6.36, 5.736, 14.027], [6.53, 1.54, 9.62], [9.667, 7.594, 5.571], [8.064, 9.692, 5.055], [2.81, 5.612, 9.36], [0.899, 9.18, 8.815], [7.376, 5.182, 8.065], [8.256, 6.055, 9.14], [10.21, 3.273, 12.726], [3.445, 4.109, 9.472], [4.83, 6.692, 21.954], [4.5, 8.441, 23.764], [3.351, 10.192, 23.339], [7.309, 4.942, 23.718], [1.695, 1.472, 17.908], [9.753, 8.445, 23.762], [7.352, 10.195, 21.759], [0.364, 8.451, 14.563], [0.688, 1.442, 22.232], [5.945, 4.87, 20.109], [5.944, 4.941, 22.24], [0.36, 9.613, 17.866], [3.354, 3.191, 23.336], [2.057, 4.947, 23.715], [10.393, 5.868, 15.106], [7.357, 6.686, 21.757], [3.462, 1.41, 19.75], [2.178, 6.31, 19.603], [4.828, 3.192, 21.946], [4.826, 10.194, 21.954], [10.079, 6.695, 21.949], [2.055, 1.442, 23.705], [9.752, 4.947, 23.765], [1.729, 10.362, 19.265], [3.321, 9.419, 18.792], [8.608, 6.692, 23.342], [5.942, 1.444, 22.243], [9.75, 1.438, 23.76], [8.606, 3.193, 23.347], [5.921, 8.7, 19.968], [2.102, 3.196, 21.752], [1.103, 3.115, 19.124], [9.115, 2.36, 16.886], [7.358, 3.192, 21.76], [5.08, 3.234, 17.852], [10.078, 3.196, 21.956], [0.57, 1.399, 20.17], [10.443, 9.982, 15.805], [10.072, 10.192, 21.944], [7.311, 8.442, 23.71], [5.176, 6.01, 15.746], [2.102, 10.189, 21.751], [2.106, 6.691, 21.752], [4.556, 3.159, 19.655], [5.939, 6.775, 19.318], [4.497, 1.446, 23.764], [4.914, 10.452, 19.33], [3.354, 6.691, 23.34], [2.851, 4.291, 19.309], [1.902, 1.935, 15.952], [10.12, 7.758, 18.348], [3.813, 1.649, 15.523], [0.573, 4.963, 20.128], [1.823, 10.504, 15.4], [0.693, 4.946, 22.237], [3.236, 6.202, 15.868], [2.059, 8.444, 23.709], [2.092, 3.714, 14.76], [0.896, 8.235, 19.991], [8.606, 10.191, 23.341], [7.308, 1.446, 23.719], [5.611, 2.175, 16.241], [8.441, 7.33, 13.998], [4.499, 4.938, 23.759], [0.692, 8.446, 22.234], [5.94, 8.443, 22.24], [7.452, 3.042, 16.264], [6.019, 1.57, 20.144], [3.995, 6.75, 19.212], [5.595, 0.417, 17.568], [8.394, 7.118, 19.031], [10.384, 1.588, 15.56], [3.978, 9.964, 14.344], [1.092, 6.463, 17.835], [2.079, 7.76, 12.302], [0.97, 3.708, 17.096], [3.709, 3.728, 13.54], [8.588, 4.864, 20.004], [6.302, 0.78, 14.817], [8.513, 0.961, 19.884], [4.59, 7.355, 12.731], [7.094, 9.176, 16.68], [4.932, 3.996, 15.141], [7.601, 3.768, 12.82], [6.566, 7.655, 13.367], [9.512, 3.053, 18.761], [8.305, 1.371, 13.022], [8.623, 0.612, 17.528], [5.591, 7.955, 15.147], [6.12, 6.499, 17.406], [0.704, 4.537, 11.512], [1.516, 5.304, 16.019]]}, "run_times": ["melt and quench of 2 cells with the learned potential PET-MAD, 64 runs (164 atoms): 2,154 to 6,388 s each on 4 vCPUs (AMD EPYC, Intel Xeon).", "r²SCAN relaxation, 127 runs (164 atoms): 113 to 1,072 s each on 16 vCPUs (AMD EPYC, Intel Xeon).", "HSE06 single point, 3 runs (164 atoms): 432 to 1,224 s each on 16 vCPUs (AMD EPYC, Intel Xeon)."]}